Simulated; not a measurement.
{"formula": "Ti2GeC", "space_group": "P6_3/mmc", "property": "relaxed structure and ground state", "method": {"name": "vdW-DF2", "program": "VASP 6.6.1", "in_general": "The crystal is relaxed with density functional theory in VASP, a plane-wave PAW code, using vdW-DF2, a nonlocal van der Waals functional, with spin. DFT starts from a learned potential's guess (PET-MAD or PET-OMat) where that lies near the starting structure, and from the starting structure too where the guess goes far. A few collinear magnetic orders are tried wherever a moment survives, and the relaxation keeps the starting symmetry unless such an order lowers it. All this is at 0 K, for perfectly ordered crystals, without zero-point energy, spin–orbit coupling or a Hubbard U. VASP gives the energies, forces and stresses, and our own optimiser moves the atoms and the cell, with the stress corrected for the finite cutoff."}, "values": {"volume_Å3_per_atom": 14.3, "density_g_per_cm3": 5.24, "formation_energy_eV_per_atom": -0.66, "band_gap_eV": 0.0, "magnetic_order": "none"}, "structure": {"cell": {"a": 3.169, "c": 13.148}, "sites": [["Ti", "4f", "1/3", "2/3", 0.5881], ["Ge", "2c", "1/3", "2/3", 0.25], ["C", "2a", 0, 0, 0]], "relaxed_in": "vdW-DF2", "starting_structure": "a calculated one from the Materials Project", "before_relaxation": {"space_group": "P6_3/mmc", "cell": {"a": 3.087, "c": 12.916}, "sites": [["Ti", "4f", "1/3", "2/3", 0.5893], ["Ge", "2c", "1/3", "2/3", 0.25], ["C", "2a", 0, 0, 0]]}}, "notes_on_the_results": {"notes": ["Relaxed Ti₂GeC: space group P6_3/mmc, 8 atoms in the primitive cell, 14.30 Å³ per atom, 5.24 g/cm³", "Neighbours: Ti has 3 C at 2.17 Å, 3 Ge at 2.81 Å and 9 Ti (3 at 2.95 and 6 at 3.17 Å). Ge has 6 Ti at 2.81 Å. C has 6 Ti at 2.17 Å [CTi₆ octahedron, angles 86 to 94°]. The shortest Ge–Ge distance is 3.17 Å.", "Formation energy: −0.660 eV per atom, from hcp Ti (space group P6_3/mmc), Ge (space group Fd-3m) and graphite (space group P6_3/mmc).", "Magnetism: no moments. No lower state came from starting with parallel spins.", "Band gap (vdW-DF2): none, so it is a metal. The density of states at the Fermi level, averaged over about 0.1 eV, is 0.51 per eV per atom."]}, "run_times": {"this_calculation": ["VASP, vdW-DF2 single point, 4 runs (8 atoms): from 44 s (300 k-points, light settings) to 64 s (300 k-points, spin-polarised, light settings) on 16 vCPUs (AMD EPYC), summing to 3.8 min.", "The learned potential PET-OMat, finite-difference Hessian to precondition DFT's relaxation, 2 runs (8 atoms): 8 to 13 s each on 4 vCPUs (AMD EPYC).", "VASP, vdW-DF2 relaxation, 2 runs (8 atoms): 3.4 min (507 k-points, 4 steps) and 3.6 min (300 k-points, 5 steps) on 16 vCPUs (AMD EPYC).", "VASP, vdW-DF2 single point with band energies (8 atoms, 432 k-points, bands at 114 k-points): 1.7 min on 16 vCPUs (AMD EPYC).", "Together these used 3.4 vCPU-hours."]}}